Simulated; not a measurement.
{"formula": "RbTaOBr4", "space_group": "C2", "property": "orbital make-up of the electronic states", "method": {"name": "r²SCAN+rVV10, with Löwdin's projections of the states", "program": "our DFT code", "known_error": "In our tests on 61 crystals, our DFT code and VASP agreed within 0.05 eV on a centre and 1 point on a share nine times in ten, but another choice of orbitals often changes a share by 10 to 60% of itself, and typically moves a centre by 0.1 eV, or by 0.3 for an early metal's d and 0.7 for a metal's p."}, "notes": ["Our DFT code projects the states on free atoms' orbitals, made orthogonal by Löwdin's method, and our own script averages over energy, so counts and shares are approximate.", "A shell's centre is the mean energy of the middle 80% of its filled states, over all its element's atoms, and its marks are the means around their 10% and 90% points. Its count includes its share of the bonds, so a formally empty shell has one too.", "What a shell has below the lowest energy that is counted, as in the 2s bands of N, O and F, is left out, so its count can be short.", "Energies are from the valence-band top, and states are counted down to −12 eV, or −17 for Rb 4p. A shell may have gaps between its marks, so its centre is a mean and needn't be a level. Weight in a distant band can pull a mark far out, and the centre too.", "The shares of the highest filled and the lowest empty state are means over any states that are degenerate with them. Those within 0.3 eV can differ, since a flatter band nearby can outweigh that state.", "The rest of the states lies in shells that aren't named, such as most elements' outer s, or in no orbital, as between the atoms. Most metals' empty p shells aren't projected on, so their neighbours' counts and shares take in part of that weight.", "These states are calculated without spin–orbit coupling, which would split Br 4p, Rb 4p and Ta 5d.", "The remaining notes are on the crystal's structure and ground state.", "The gap of a halide in r²SCAN+rVV10 is typically 25 to 35% too narrow, by our tests.", "With spin–orbit coupling a gap in r²SCAN+rVV10 is usually too narrow, so it needn't be nearer the real one than the gap without."], "values": {"filled_shells": {"Rb 4p": {"electrons_per_atom": 6.0, "centre_eV": -9.17, "lower_mark_eV": -9.4, "upper_mark_eV": -9.1}, "Ta 5d": {"electrons_per_atom": 2.7, "centre_eV": -3.04, "lower_mark_eV": -4.5, "upper_mark_eV": -1.4}, "O 2p": {"electrons_per_atom": 4.8, "centre_eV": -3.09, "lower_mark_eV": -5.2, "upper_mark_eV": -0.8}, "Br 4p": {"electrons_per_atom": 5.4, "centre_eV": -1.34, "lower_mark_eV": -3.2, "upper_mark_eV": -0.2}}, "shares_within_0.3_eV_of_the_valence_band_top_percent": {"Br 4p": 95, "O 2p": 3, "Ta 5d": 1, "the rest": 1}, "shares_within_0.3_eV_of_the_conduction_band_bottom_percent": {"Ta 5d": 73, "Br 4p": 22, "the rest": 5}, "shares_of_the_highest_filled_state_percent": {"Br 4p": 99, "the rest": 1}, "shares_of_the_lowest_empty_state_percent": {"Ta 5d": 71, "Br 4p": 16, "the rest": 13}}, "structure": {"cell": {"a": 13.217, "b": 3.92, "c": 7.886, "beta": 108.11}, "sites": [["Rb", "2a", 0, 0, 0], ["Ta", "2b", 0, 0.4602, 0.5], ["O", "2b", 0, 0.9946, 0.5], ["Br", "4c", 0.1409, 0.5031, 0.3439], ["Br", "4c", 0.147, 0.5018, 0.8002]], "relaxed_in": "r²SCAN+rVV10", "starting_structure": "a calculated one from the Alexandria database"}, "ground_state": {"method": "r²SCAN+rVV10", "program": "our DFT code", "energy_above_hull_meV_per_atom": 2, "magnetic_order": "none"}, "notes_on_the_results": {"notes": ["The highest energy at which Rb 4p holds most of the states is −9.00 eV, and the next band begins 2.75 eV above that."]}, "run_times": {"this_property": ["Our DFT code, r²SCAN+rVV10 single point with density of states (7 atoms, 196 k-points, 1,800-point k-mesh for the density of states): 75 s on 16 vCPUs (Intel Xeon)."]}}